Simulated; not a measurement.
{"material": "amorphous Hf₄₀Ta₂₃Te₃₇ oxide", "nominal_atomic_percent": {"Hf": 12.84, "O": 67.9, "Ta": 7.38, "Te": 11.88}, "how_its_cells_were_made": "The learned potential PET-MAD-S 1.6 cooled 6 melts of about 102 atoms (starting temperature 4200 to 4500 K) at 93 to 98 K/ps, with its pressure corrected to DFT's, to 45% of their starting temperature, and then to 300 K in a few ps. VASP, in r²SCAN+rVV10 without spin, then relaxed each glass's atoms and volume at 0 K. Springs kept the hot anions from pairing. So fast a quench leaves more disorder than a real glass has, and the composition may really crystallise or unmix.", "cell": "Number 5 of 6. One cell's values scatter about the glass's.", "atoms_in_the_cell": {"Hf": 13, "O": 70, "Ta": 8, "Te": 12}, "structure": {"method": "A learned potential's quench, last relaxed in r²SCAN+rVV10 by our DFT code.", "cubic_cell_side_angstrom": 11.488, "positions_angstrom": {"Hf": [[6.63, 0.61, 0.94], [10.23, 0.3, 11.33], [7.76, 10.1, 3.05], [8.22, 2.7, 6.34], [6.42, 3.77, 8.92], [5.63, 9.81, 6.37], [1.45, 0.09, 9.31], [2.94, 6.25, 7.76], [2.66, 0.84, 0.67], [11.45, 4.46, 5.3], [4.73, 3.33, 0.23], [5.13, 0.9, 9.2], [8.38, 3.42, 0.08]], "O": [[8.62, 7.65, 0.6], [4.8, 4.7, 1.74], [2.9, 1.1, 4.93], [2.57, 6.48, 3.5], [6.53, 4.25, 10.85], [7.94, 0.64, 2.66], [0.58, 8.32, 3.07], [2.53, 4.52, 8.76], [7.43, 9.59, 7.55], [4.34, 8.31, 7.65], [8.33, 1.33, 0.07], [10.36, 2.49, 10.91], [5.52, 5.96, 3.85], [8.99, 8.29, 5.51], [5.05, 5.31, 8.08], [7.65, 10.15, 0.94], [0.0, 5.53, 3.61], [10.63, 9.08, 7.36], [0.49, 6.04, 10.29], [6.58, 2.8, 1.34], [9.44, 5.12, 11.21], [10.89, 6.49, 6.05], [10.94, 0.62, 9.26], [2.67, 2.83, 0.21], [9.13, 10.46, 10.24], [9.42, 7.87, 9.78], [9.72, 9.8, 3.26], [0.92, 0.34, 11.25], [11.02, 7.04, 1.17], [2.06, 1.47, 8.08], [7.32, 10.18, 5.07], [1.45, 7.54, 7.55], [2.13, 9.78, 8.75], [4.72, 10.74, 8.03], [7.33, 4.52, 7.18], [0.22, 11.43, 4.62], [4.67, 1.38, 0.83], [4.58, 8.87, 4.96], [10.73, 9.87, 0.7], [3.33, 10.41, 1.13], [7.34, 5.5, 1.82], [9.05, 3.35, 2.06], [3.34, 5.07, 11.12], [8.91, 1.74, 4.78], [4.33, 8.31, 2.47], [5.71, 10.79, 2.55], [0.12, 3.34, 8.28], [6.4, 2.66, 5.47], [3.29, 0.36, 10.14], [10.53, 0.72, 1.88], [4.74, 2.83, 9.73], [9.72, 4.08, 6.11], [5.22, 0.12, 5.64], [1.06, 2.76, 5.76], [3.92, 6.41, 5.94], [2.23, 7.34, 0.88], [8.35, 5.83, 4.56], [1.83, 1.08, 2.48], [3.81, 3.0, 6.62], [9.22, 1.53, 7.56], [6.18, 0.05, 10.53], [4.66, 2.74, 3.55], [3.21, 7.29, 9.73], [1.17, 4.85, 1.28], [8.47, 3.37, 9.37], [6.48, 1.95, 8.08], [6.64, 7.0, 6.36], [1.66, 5.04, 6.47], [11.2, 2.74, 3.75], [7.26, 8.12, 2.98]], "Ta": [[10.17, 2.39, 8.96], [10.32, 6.69, 10.96], [0.94, 6.52, 2.36], [2.03, 3.24, 7.41], [9.53, 1.88, 3.01], [4.18, 7.16, 4.1], [4.66, 1.9, 5.26], [1.17, 1.4, 4.22]], "Te": [[5.71, 5.33, 6.27], [8.49, 6.8, 2.53], [8.86, 10.0, 6.4], [11.42, 10.08, 2.44], [3.77, 6.87, 0.05], [6.15, 4.08, 2.91], [8.04, 9.05, 10.77], [0.31, 8.16, 6.23], [1.4, 4.31, 10.98], [8.69, 6.49, 6.26], [3.9, 9.3, 9.18], [3.97, 10.14, 2.86]]}}, "density": {"method": "The volume that VASP's r²SCAN+rVV10 gave after the learned potential's quench.", "known_error": "It was 4% from the measured density (root mean square) in 45 oxide glasses and dense films.", "g_per_cm3": 7.03}, "thermal_conductivity": {"method": "Calculated by the harmonic theory of Allen and Feldman, in r²SCAN+rVV10 without spin, by our plane-wave PAW DFT code. That relaxed the cell's atoms again at its volume, to 0.003 eV/Å, and found its force constants by perturbation theory, at 500 eV and Γ. They were interpolated to 4×4×4 wavevectors, with the long-ranged forces of the Born charges. A mode's diffusivity sums its couplings to the others by the heat flux, and we gave that sum's delta function a Gaussian's standard deviation of 1 meV, which is four spacings of the lower half of the modes. The modes have Bose–Einstein statistics, and the structure is frozen at every temperature. Anharmonicity, the long free paths of sound waves, any electrons' heat and a film's interfaces are left out.", "known_error": "It usually reads low, and it failed its check on films. For about 55 bulk oxide glasses at room temperature, it gave a median 0.8 of the measured value, and 0.65 to 1.1 for eight in ten. About a quarter of those were measured as diffusivities, which we multiplied by our own heat capacities. For 19 oxide and nitride films the median was 0.8 too, but that range was 0.5 to 1.6, and it predicted the changes between one laboratory's films no better than assuming none. In–Zn and In–Ga–Zn oxides read 0.45 to 0.75, and no oxide of Hf or Zr could be checked. Other temperatures are nearly unchecked, and the cold values can be much lower still, as Si₃N₄'s was at 100 K.", "at_300_k_w_per_m_k": 0.611, "along_x_y_and_z_at_300_k_w_per_m_k": [0.669, 0.601, 0.562], "by_temperature_w_per_m_k": {"100 K": 0.329, "150 K": 0.436, "200 K": 0.513, "250 K": 0.57, "300 K": 0.611, "400 K": 0.664, "500 K": 0.694, "600 K": 0.713}}, "dielectric_response": {"method": "Perturbation theory in r²SCAN+rVV10 by our DFT code, on a shifted 2×2×2 mesh, with the ions' part from the harmonic modes at Γ. One soft mode can dominate that part in a cell.", "known_error": "These weren't themselves checked against measurements. In 356 oxide cells both constants were a median 2% above those of a method in VASP, whose static constant erred by about 25% against measured oxides. That one was 1.6 to 1.8 times too high for five of nine films with much La or Zr, and only 0.4 to 0.6 of the four highest measured constants, those of Nb₂O₅, SrTa₂O₆, LaLuO₃ and a bismuth borate.", "electronic_dielectric_constant": 4.19, "static_dielectric_constant": 17.2, "mean_born_charges_e": {"Hf": 5.11, "O": -2.34, "Ta": 5.85, "Te": 4.22}}, "run_times": ["r²SCAN+rVV10 relaxation, perturbation theory with a field and Allen–Feldman sums in our DFT code (103 atoms): 828 s on 16 vCPUs (AMD EPYC)."]}